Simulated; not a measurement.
{"material": "amorphous SiO₂/largely crystalline HfO₂ with an oxide layer of 75% Ce and 25% Eu", "family": "dipole layers between amorphous silica and largely crystalline hafnia", "design": {"dopant": "Eu", "codopant": "Ce", "share": 75}, "added_cations_1e14_per_cm2": {"Ce": 5.44, "Eu": 1.81}, "method": "Learned potentials made this structure. NEP89 quenched the two films, and PET-MAD relaxed them, and then, with every mass set to 25 u, melted the middle of the stack at 5000 K, held it at 3200 K for 4.5 ps, cooled it to 1400 K in 9 ps and then to 100 K, and relaxed it. r²SCAN in VASP at 420 eV (PAW, Γ point, dipole correction) then relaxed it for up to 12 steps, towards 0.12 eV/Å. Atoms tagged 0 stayed where the potentials put them, and those tagged 2 moved as one body. A threshold shift is the vacuum step of a blank, which is the same stack with a layer of HfO₂, less this stack's. The learned potential is poor for open 4f shells, so it melted Y in place of Eu, and only the DFT relaxation tells the two apart. There Eu is trivalent, with its 4f electrons held in the core, so their levels are left out of the gap. Our DFT code has no PAW file of Eu, Gd or Yb with 4f in the core, so VASP calculated these cells. The undoped ones are our DFT code's.", "check_against_measurements": "This method missed its check: for six elements, differences between mean shifts were 0.32 V off, where 0.25 was allowed and predicting no change gives 0.44. That supports a large change's direction, and not its size. The other quantities are unchecked. No measured shift was compared for Ce. No measured shift was compared for Eu.", "limits": "There is no silicon channel, gate metal or fixed charge, and the layer was put at the interface by hand. The potentials have no explicit long-range electrostatics. PET-MAD's energies favour large dipoles more than r²SCAN's do, so it probably exaggerates differences between layers. The slab's free faces can set its gap. The melt's height is fixed by an assumed volume for each oxide, which the added thickness mostly repeats.", "note": "This is one small glass. Its step scatters from glass to glass by 0.6 to 1.2 V, depending on the layer, so only the mean of many is a prediction. A state's shares are of its weight inside VASP's PAW spheres, and another division would give other shares.", "zero_of_the_shifts": "The blank only adds HfO₂ to HfO₂, which should shift nothing, yet its vacuum step lies 0.26 ± 0.05 V from that of the stack with no layer, for an unknown cause. So the zero of these shifts is unsure by about that much, and those from the blank were mostly more negative than the measured ones.", "threshold_shift_of_all_cells_V": {"mean": -0.483, "standard_error": 0.062, "cells": 123, "mean_from_the_stack_with_no_layer": -0.203}, "r2SCAN": {"vacuum_step_hafnia_less_silica_eV": -1.277, "slab_gap_eV": 1.523, "highest_filled_state_shares": {"O": 0.92, "Si": 0.0, "Hf": 0.02, "Ce": 0.05, "Eu": 0.0}, "lowest_empty_state_shares": {"O": 0.03, "Si": 0.0, "Hf": 0.0, "Ce": 0.97, "Eu": 0.0}, "threshold_shift_V": -0.341, "largest_force_left_eV_per_angstrom": 0.242, "dopants": {"Ce": {"effective_coordination_number": 4.79, "oxygen_bond_angstrom": 2.219, "share_of_its_oxygens_on_Si": 0.42, "share_of_its_oxygens_on_Hf": 0.58}, "Eu": {"effective_coordination_number": 4.73, "oxygen_bond_angstrom": 2.245, "share_of_its_oxygens_on_Si": 0.56, "share_of_its_oxygens_on_Hf": 0.33}}, "Si_O_Si_bridges": 40, "oxygens_on_one_Si": 17, "O_O_bonds": 0}, "structure_from_the_learned_potentials": {"cell_angstrom": [10.5, 10.5, 29.0], "elements": "O O O O Si O Si O O O O O Si O O Si Si Si O Si Si O O O Si O Si O O Si O O O Si O O O O O Si Si O O Si O O O O O Si Si O O O O O O Si Si O Si O O O Si Si O O Si O O Si O O Hf Hf O O O O O O O O O Hf Hf O Hf O Hf Hf Hf Hf O O Hf O Hf O O O O O O O O Hf Hf O Hf Hf Hf O O O Hf O O O O O O Hf O Hf O O O O O O Hf Hf O O O Hf O O O O Hf Hf Ce O O Ce Ce Eu O O O O O O O O O O Eu O O Ce O Ce Ce", "tags": "10110000110111101011100100001110110111110001000101110100000011100101001011211212112221121211122221221211121222221122222121121111121221211112221211111111111111111111111", "positions_angstrom": [[4.37, 5.444, 10.432], [8.443, 6.073, 7.682], [1.725, 0.98, 15.236], [6.482, 10.096, 12.198], [9.724, 2.888, 8.163], [2.887, 0.908, 7.868], [4.263, 3.494, 6.835], [10.034, 6.24, 5.672], [0.886, 8.919, 9.947], [4.639, 1.751, 16.394], [4.219, 4.968, 6.169], [10.04, 6.655, 10.037], [3.475, 1.79, 9.158], [8.032, 8.007, 11.622], [2.24, 3.828, 14.972], [7.697, 0.242, 5.693], [1.506, 2.094, 11.657], [8.454, 5.959, 6.049], [10.445, 2.389, 11.379], [4.817, 5.232, 11.995], [7.575, 6.403, 11.689], [3.634, 6.554, 8.03], [2.22, 6.694, 5.866], [7.92, 2.371, 11.832], [1.938, 1.7, 6.781], [7.77, 4.581, 5.458], [6.352, 8.117, 5.952], [4.83, 7.526, 5.808], [7.811, 5.642, 10.232], [7.631, 9.549, 11.216], [8.485, 5.743, 12.869], [3.028, 2.708, 6.079], [8.923, 8.796, 8.796], [9.081, 5.681, 9.158], [8.655, 2.882, 6.976], [9.05, 1.938, 9.314], [0.812, 7.795, 12.186], [5.501, 3.833, 12.275], [4.678, 1.172, 10.021], [9.069, 1.684, 10.925], [7.491, 9.409, 8.336], [9.236, 10.458, 5.249], [0.541, 7.594, 7.767], [0.85, 7.408, 10.64], [6.641, 9.567, 5.22], [3.904, 3.24, 8.428], [10.012, 4.357, 8.798], [6.838, 9.684, 9.776], [6.643, 8.289, 7.535], [3.595, 6.655, 9.665], [0.617, 0.744, 14.047], [4.118, 8.076, 10.266], [7.672, 0.173, 7.327], [2.061, 6.486, 10.158], [0.144, 10.117, 7.534], [0.609, 8.67, 5.366], [5.844, 3.1, 6.664], [0.024, 8.908, 8.615], [0.727, 7.261, 6.166], [7.322, 1.73, 5.141], [2.246, 4.538, 13.523], [1.437, 0.725, 12.6], [2.236, 1.904, 10.232], [1.306, 0.767, 5.609], [0.179, 10.134, 5.904], [9.29, 8.617, 18.968], [0.671, 2.4, 7.582], [9.838, 4.283, 15.736], [3.73, 6.478, 6.433], [7.495, 7.1, 5.406], [8.925, 0.053, 11.173], [7.357, 3.101, 6.047], [6.984, 8.93, 15.589], [2.543, 5.101, 19.575], [7.583, 7.122, 23.431], [1.259, 3.561, 19.668], [9.487, 7.051, 15.717], [8.731, 1.873, 23.859], [5.4, 7.24, 18.162], [9.057, 3.624, 22.046], [7.742, 3.449, 17.915], [10.394, 1.752, 20.068], [3.481, 5.369, 23.857], [1.083, 3.62, 21.853], [1.044, 8.872, 23.812], [1.232, 0.058, 19.699], [0.863, 2.915, 16.132], [8.732, 8.871, 23.859], [6.546, 3.708, 19.71], [6.332, 3.625, 21.846], [6.532, 0.247, 19.741], [3.8, 1.807, 18.465], [1.38, 6.97, 19.75], [7.583, 3.622, 23.433], [3.487, 8.876, 23.855], [6.29, 8.874, 23.8], [4.923, 8.875, 22.326], [9.9, 1.5, 16.674], [10.174, 8.873, 22.337], [3.486, 1.873, 23.855], [9.761, 10.051, 18.27], [3.802, 3.622, 22.038], [2.808, 7.141, 18.265], [4.251, 0.726, 13.05], [2.372, 8.883, 20.028], [3.807, 7.123, 22.046], [2.241, 3.016, 17.735], [4.922, 1.874, 22.326], [7.586, 0.121, 23.432], [1.042, 1.874, 23.814], [10.174, 1.874, 22.338], [2.336, 3.621, 23.436], [9.084, 1.914, 18.467], [0.924, 5.475, 13.514], [9.055, 7.126, 22.041], [6.286, 5.373, 23.803], [2.336, 7.122, 23.437], [6.333, 7.121, 21.844], [1.085, 7.125, 21.852], [7.838, 9.1, 19.877], [3.806, 0.125, 22.039], [3.574, 5.442, 13.061], [4.07, 8.946, 16.495], [2.341, 0.122, 23.438], [10.469, 7.372, 18.375], [6.689, 7.238, 19.71], [7.492, 1.602, 15.043], [7.684, 1.936, 20.03], [5.145, 1.957, 20.172], [1.038, 5.377, 23.804], [2.528, 0.094, 18.126], [8.728, 5.375, 23.856], [4.92, 5.372, 22.328], [4.121, 5.564, 18.283], [6.29, 1.875, 23.799], [4.4, 5.772, 16.28], [0.075, 5.344, 20.205], [6.462, 2.578, 16.476], [5.231, 8.828, 20.204], [9.059, 0.122, 22.046], [1.085, 0.122, 21.857], [6.334, 0.122, 21.846], [3.844, 8.929, 18.558], [10.17, 5.376, 22.332], [8.521, 3.545, 14.033], [10.358, 8.799, 20.277], [8.151, 7.589, 18.18], [4.276, 9.364, 11.977], [10.142, 7.156, 13.866], [5.743, 1.813, 11.808], [5.997, 6.416, 12.184], [7.388, 0.877, 17.679], [2.411, 1.816, 20.012], [5.029, 0.123, 18.455], [10.186, 9.936, 14.339], [10.347, 3.628, 18.171], [10.316, 2.179, 14.156], [7.704, 5.433, 19.53], [6.99, 4.145, 15.312], [5.23, 5.446, 20.122], [3.756, 0.2, 15.159], [2.189, 3.343, 12.395], [5.121, 3.618, 18.183], [8.508, 10.252, 15.95], [4.219, 8.648, 13.887], [9.165, 5.566, 17.639], [5.297, 7.467, 15.609]]}, "structure_after_r2SCAN": {"cell_angstrom": [10.5, 10.5, 29.0], "elements": "O O O O Si O Si O O O O O Si O O Si Si Si O Si Si O O O Si O Si O O Si O O O Si O O O O O Si Si O O Si O O O O O Si Si O O O O O O Si Si O Si O O O Si Si O O Si O O Si O O Hf Hf O O O O O O O O O Hf Hf O Hf O Hf Hf Hf Hf O O Hf O Hf O O O O O O O O Hf Hf O Hf Hf Hf O O O Hf O O O O O O Hf O Hf O O O O O O Hf Hf O O O Hf O O O O Hf Hf Ce O O Ce Ce Eu O O O O O O O O O O Eu O O Ce O Ce Ce", "tags": "10110000110111101011100100001110110111110001000101110100000011100101001011211212112221121211122221221211121222221122222121121111121221211112221211111111111111111111111", "positions_angstrom": [[4.492, 5.499, 10.384], [8.443, 6.073, 7.682], [1.78, 1.07, 15.14], [6.562, 10.206, 12.184], [9.724, 2.888, 8.163], [2.887, 0.908, 7.868], [4.263, 3.494, 6.835], [10.034, 6.24, 5.672], [0.938, 8.932, 9.91], [4.783, 1.844, 16.15], [4.219, 4.968, 6.169], [10.114, 6.649, 10.035], [3.556, 1.762, 9.104], [8.121, 8.088, 11.6], [2.328, 3.944, 14.825], [7.697, 0.242, 5.693], [1.644, 2.109, 11.607], [8.454, 5.959, 6.049], [10.608, 2.392, 11.227], [4.934, 5.346, 11.948], [7.64, 6.504, 11.649], [3.634, 6.554, 8.03], [2.22, 6.694, 5.866], [8.109, 2.477, 11.794], [1.938, 1.7, 6.781], [7.77, 4.581, 5.458], [6.352, 8.117, 5.952], [4.83, 7.526, 5.808], [7.838, 5.72, 10.212], [7.697, 9.622, 11.213], [8.553, 5.822, 12.804], [3.028, 2.708, 6.079], [8.924, 8.786, 8.803], [9.116, 5.705, 9.145], [8.655, 2.882, 6.976], [9.045, 1.926, 9.287], [0.863, 7.903, 12.154], [5.69, 3.991, 12.263], [4.812, 1.129, 9.888], [9.2, 1.708, 10.887], [7.491, 9.409, 8.336], [9.236, 10.458, 5.249], [0.541, 7.594, 7.767], [0.913, 7.434, 10.629], [6.641, 9.567, 5.22], [3.904, 3.24, 8.428], [10.012, 4.357, 8.798], [6.871, 9.721, 9.786], [6.643, 8.289, 7.535], [3.667, 6.691, 9.641], [0.688, 0.808, 13.945], [4.218, 8.129, 10.142], [7.672, 0.173, 7.327], [2.162, 6.532, 10.217], [0.144, 10.117, 7.534], [0.609, 8.67, 5.366], [5.844, 3.1, 6.664], [0.024, 8.908, 8.615], [0.727, 7.261, 6.166], [7.322, 1.73, 5.141], [2.33, 4.619, 13.365], [1.566, 0.745, 12.542], [2.401, 1.799, 10.236], [1.306, 0.767, 5.609], [0.179, 10.134, 5.904], [9.461, 8.706, 18.665], [0.671, 2.4, 7.582], [9.995, 4.382, 15.524], [3.73, 6.478, 6.433], [7.495, 7.1, 5.406], [9.015, 0.093, 11.158], [7.357, 3.101, 6.047], [7.054, 8.975, 15.227], [2.717, 5.157, 19.267], [7.785, 7.178, 23.106], [1.459, 3.607, 19.379], [9.503, 7.069, 15.62], [8.933, 1.928, 23.534], [5.571, 7.279, 17.863], [9.259, 3.679, 21.721], [7.923, 3.506, 17.68], [10.598, 1.796, 19.764], [3.682, 5.424, 23.532], [1.285, 3.675, 21.529], [1.246, 8.927, 23.487], [1.453, 0.126, 19.416], [0.984, 2.977, 15.95], [8.934, 8.926, 23.535], [6.724, 3.761, 19.431], [6.534, 3.68, 21.522], [6.699, 0.304, 19.439], [3.981, 1.85, 18.189], [1.561, 7.036, 19.439], [7.785, 3.678, 23.108], [3.688, 8.931, 23.531], [6.492, 8.929, 23.476], [5.124, 8.93, 22.001], [9.935, 1.609, 16.366], [10.376, 8.928, 22.012], [3.688, 1.928, 23.53], [9.86, 10.144, 17.94], [4.004, 3.678, 21.714], [2.984, 7.19, 17.98], [4.311, 0.913, 12.832], [2.559, 8.939, 19.712], [4.009, 7.178, 21.721], [2.411, 3.052, 17.491], [5.124, 1.93, 22.001], [7.788, 0.176, 23.108], [1.244, 1.929, 23.489], [10.376, 1.929, 22.013], [2.538, 3.676, 23.111], [9.247, 1.954, 18.207], [0.986, 5.506, 13.273], [9.257, 7.181, 21.716], [6.488, 5.429, 23.478], [2.538, 7.178, 23.112], [6.535, 7.176, 21.52], [1.287, 7.181, 21.528], [8.007, 9.187, 19.585], [4.008, 0.181, 21.714], [3.666, 5.538, 12.972], [4.197, 8.931, 16.203], [2.543, 0.177, 23.113], [10.647, 7.468, 18.086], [6.847, 7.311, 19.41], [7.545, 1.758, 14.794], [7.868, 1.976, 19.756], [5.34, 2.016, 19.852], [1.24, 5.432, 23.48], [2.714, 0.151, 17.821], [8.93, 5.431, 23.531], [5.122, 5.427, 22.003], [4.294, 5.63, 17.996], [6.492, 1.931, 23.475], [4.51, 5.826, 15.997], [0.252, 5.405, 19.858], [6.576, 2.713, 16.265], [5.415, 8.872, 19.89], [9.261, 0.178, 21.722], [1.286, 0.177, 21.532], [6.536, 0.177, 21.522], [4.024, 8.964, 18.259], [10.372, 5.431, 22.007], [8.65, 3.658, 13.89], [10.543, 8.895, 19.96], [8.315, 7.652, 17.937], [4.312, 9.607, 11.68], [10.222, 7.178, 13.782], [5.897, 1.967, 11.668], [6.07, 6.556, 12.169], [7.485, 0.977, 17.418], [2.612, 1.858, 19.737], [5.184, 0.161, 18.165], [10.249, 10.006, 14.202], [10.529, 3.634, 17.899], [10.435, 2.261, 13.939], [7.866, 5.497, 19.26], [7.118, 4.312, 15.18], [5.413, 5.493, 19.82], [3.842, 0.264, 14.954], [2.332, 3.402, 12.261], [5.306, 3.684, 17.897], [8.522, 10.355, 15.696], [4.231, 8.758, 13.565], [9.319, 5.618, 17.437], [5.372, 7.492, 15.187]]}, "run_times": ["melt and quench of 2 cells with the learned potential PET-MAD, 64 runs (167 atoms): 2,068 to 5,262 s each on 4 vCPUs (AMD EPYC, Intel Xeon).", "r²SCAN relaxation in VASP, 128 runs (167 atoms): 1,281 to 13,931 s each on 16 vCPUs (AMD EPYC, Intel Xeon).", "HSE06 single point in VASP, 4 runs (167 atoms): 1,666 to 3,541 s each on 16 vCPUs (AMD EPYC, Intel Xeon)."]}